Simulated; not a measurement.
{"formula": "Y2CuO4", "space_group": "Cmce", "property": "dielectric response", "method": {"name": "r²SCAN finite displacements for the vibrations and the Born charges, by forces and Berry phases, and HSE06 perturbation theory for the electronic permittivity, at 0 K, in its magnetic order", "program": "dft", "known_error": "In our tests of this method on magnetic insulators in which HSE06 gave a value, most of them with a U, the electronic permittivity was typically 5% from the measured one (12 crystals, whose mean errors reached 10%), and the static one typically 7% (15, many measured at room temperature, whose mean errors reached 21%)."}, "notes": ["Perturbation theory here doesn't take r²SCAN with spin, so the electronic permittivity is HSE06's, on the same structure.", "The indices and the reflectance, at normal incidence, hold well below the gap and above the vibrations, and the polarisability is by Clausius and Mossotti's relation. A single permittivity is a mean over directions, and the single index and the reflectance follow from the mean electronic permittivity. The principal indices are listed lowest first, and the birefringence is their spread.", "Tensors have x along a and y in the plane of a and b, and a Born tensor is that of the atom at its site's listed position, with a row for each direction of the field. An element's sites are numbered in the structure's order.", "The listed frequencies are harmonic, at Γ and transverse, with each degenerate set given once. Stability away from Γ wasn't calculated.", "The remaining notes are on the crystal's structure and ground state.", "r²SCAN can choose the wrong magnetic order, or give one to a crystal that really has none."], "caution": "Some of these results are doubtful; see the notes after them.", "values": {"static_permittivity": 14.3, "electronic_permittivity": 4.46, "ionic_permittivity": 9.84, "refractive_index": 2.11, "principal_refractive_indices": [1.935, 2.194, 2.197], "birefringence": 0.261, "reflectance_below_the_gap": 0.128, "electronic_polarisability_Å3_per_formula_unit": 11.2, "static_permittivity_tensor": [[10.9, 0, 0], [0, 15.4, 0], [0, 0, 16.7]], "electronic_permittivity_tensor": [[3.75, 0, 0], [0, 4.81, 0], [0, 0, 4.83]], "born_charges_e": [{"site": "Y", "mean": 3.78, "tensor": [[3.7, 0, 0], [0, 3.8, -0.22], [0, -0.13, 3.82]]}, {"site": "Cu", "mean": 1.85, "tensor": [[0.57, 0, 0], [0, 2.48, -0.32], [0, 0.32, 2.49]]}, {"site": "O1", "mean": -2.48, "tensor": [[-2.16, 0, 0.06], [0, -2.63, 0], [0.13, 0, -2.65]]}, {"site": "O2", "mean": -2.22, "tensor": [[-1.82, 0, 0], [0, -2.41, 0.4], [0, 0.39, -2.42]]}], "infrared_active_frequencies_cm-1": [100, 118, 154, 163, 229, 287, 296, 311, 329, 341, 348, 358, 381, 387, 530, 533, 534], "permittivity_that_each_adds": [1.28, 0.9, 0.14, 0.02, 0.02, 0.07, 1.34, 0.0, 1.32, 1.76, 0.77, 0.1, 0.55, 0.86, 0.12, 0.29, 0.29], "other_optical_frequencies_cm-1": [122, 161, 164, 174, 176, 203, 211, 251, 269, 298, 329, 335, 345, 347, 373, 393, 440, 536, 541, 541, 613, 622], "highest_polar_longitudinal_frequency_cm-1": 651}, "structure": {"cell": {"a": 11.765, "b": 5.454, "c": 5.451}, "sites": [["Y", "8d", 0.3467, 0, 0], ["Cu", "4a", 0, 0, 0], ["O", "8e", 0.25, 0.2416, 0.25], ["O", "8f", 0, 0.2058, 0.7064]], "relaxed_in": "r²SCAN", "starting_structure": "a calculated one from the Materials Project"}, "ground_state": {"method": "r²SCAN", "program": "dft", "energy_above_hull_meV_per_atom": 19, "magnetic_order": "antiferromagnetic"}, "notes_on_the_results": {"notes": ["Of the 9.84 that the ions add to the mean permittivity, 1.76 comes from the vibration at 341 cm⁻¹ (kinetic energy 73% O, 14% Cu and 13% Y), 1.34 from that at 296 cm⁻¹ (89% O) and 1.32 from that at 329 cm⁻¹ (79% O and 14% Cu). The lowest vibration that adds 0.1 or more is at 100 cm⁻¹ (43% Y, 30% Cu and 27% O), and adds 1.28. The polar vibrations' mean frequency, weighted by what each adds and taken over inverse squares, is 194 cm⁻¹.", "The lowest optical vibration's kinetic energy is 43% Y, 30% Cu and 27% O, and the highest one's 99% O.", "Where the gap without exact exchange is narrow or closed, as it is here, HSE06's electronic permittivity can be far off.", "Whether it has a gap depends on its magnetic state, since it is a metal in at least one other that was tried.", "The structure's symmetry forbids piezoelectricity.", "For comparison, the crystal was relaxed again and calculated wholly in PBEsol, with a U of 7 eV on Cu. Its volume there is 0.8% smaller. That gives a mean electronic permittivity of 6.47 and a static one of 16.0, with the lowest vibration at 99 cm⁻¹. That relaxation, and any run in PBEsol with phonons or Berry phases, count in this record's times, but not in its values.", "The remaining notes are on the crystal's structure and ground state.", "An estimate puts this formula's other structure higher. It rests on a stored DFT result in the DFT code's r²SCAN+rVV10, shifted by a fit to the scale of the DFT code's r²SCAN. Only the shift depends on a structure that a learned potential relaxed.", "Without a U, the gap in r²SCAN of a compound with moments on an open d shell can be several times too narrow."]}, "run_times": {"this_property": ["r²SCAN finite-difference Γ-point phonons with their ground state (14 atoms, 128 k-points, spin-polarised): 11 min on 16 vCPUs (AMD EPYC).", "r²SCAN single point with Berry-phase polarisation, 13 runs (14 atoms, 7×7×7 k-mesh, spin-polarised): 65 s to 4.4 min each on 16 vCPUs, summing to 30 min.", "HSE06 single point (14 atoms, 48 k-points, spin-polarised): 65 s on 16 vCPUs (AMD EPYC).", "HSE06 DFPT permittivity and Born charges with their ground state (14 atoms, 48 k-points, spin-polarised): 13 min on 32 vCPUs (AMD EPYC).", "PBEsol+U single point, 4 runs (14 atoms, spin-polarised): from 7 s (36 k-points, light settings) to 16 s (75 k-points) on 4 vCPUs (AMD EPYC), summing to 45 s.", "PBEsol+U single point (14 atoms, 256 k-points, spin-polarised): 13 s on 16 vCPUs (AMD EPYC).", "PBEsol+U search for the lowest filling of the orbitals, 2 runs (14 atoms, 3×3×3 k-mesh, spin-polarised, light settings): 5 to 7 s each on 4 vCPUs (AMD EPYC).", "PBEsol+U relaxation (14 atoms, 75 k-points, spin-polarised, 6 steps): 17 s on 16 vCPUs (AMD EPYC).", "PBEsol+U single point with band energies, 2 runs (14 atoms, 256 k-points, spin-polarised): 14 s (bands at 46 k-points) and 26 s (bands at 199 k-points) on 16 vCPUs (AMD EPYC).", "PBEsol+U DFPT Γ-point phonons, permittivity and Born charges with their ground state (14 atoms, 128 k-points, 512-point k-mesh for the field's response in a reduced basis, spin-polarised): 13 min on 16 vCPUs (AMD EPYC).", "Together these used 22 vCPU-hours."]}}